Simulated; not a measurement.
{"formula": "TiNb3O2Cl7", "space_group": "C2/c", "property": "electric field gradients and quadrupole couplings", "method": {"name": "r²SCAN+U (U = 1.4 eV on Ti)", "program": "dft", "known_error": "In our tests on 74 crystals, none a known magnet or with a U, 83 quadrupole couplings lay typically 10% from the measured ones, but small ones can be far off, and in four salts with nearly degenerate d orbitals Fe's Mössbauer splittings were mostly 1.6 to 3 times too large."}, "notes": ["The gradients are for atoms at rest. Vzz is the tensor's principal value of largest size. A coupling is the size of eQVzz/h, for the isotope's tabulated quadrupole moment Q (Stone, IAEA, INDC(NDS)-0833, 2021). A site's number counts its element's sites in the structure's order.", "The gradients are those of the magnetic state, whose order, uneven filling of the orbitals or slight distortion can give a site a gradient or an asymmetry that the structure's symmetry forbids. Where it makes a site's atoms differ, the largest is given. An NQR line leaves out the hyperfine field of that order, which would split it.", "The remaining notes are on the crystal's structure and ground state.", "In our tests on five chlorides and bromides, the gap in r²SCAN with a U was up to 1.5 eV too narrow.", "r²SCAN+U can choose the wrong magnetic order, or give one to a crystal that really has none.", "A U can give moments to a compound with one d electron that really has none, as it does the metal SrVO₃, and VO₂, whose ions really pair."], "caution": "Some of these results are doubtful; see the notes after them.", "structure": {"cell": {"a": 12.767, "b": 14.731, "c": 12.809, "beta": 95.14}, "sites": [["Ti", "4a", 0, 0, 0], ["Ti", "4e", 0, 0.1124, 0.25], ["Nb", "8f", 0.1342, 0.2293, 0.6067], ["Nb", "8f", 0.1364, 0.3091, 0.3926], ["Nb", "8f", 0.2055, 0.1303, 0.4396], ["O", "8f", 0.0925, 0.1083, 0.5404], ["O", "8f", 0.0974, 0.1872, 0.3338], ["Cl", "4e", 0, 0.3791, 0.25], ["Cl", "4e", 0, 0.7937, 0.25], ["Cl", "8f", 0.0109, 0.3037, 0.9975], ["Cl", "8f", 0.1091, 0.0135, 0.8509], ["Cl", "8f", 0.1165, 0.1011, 0.1084], ["Cl", "8f", 0.1683, 0.3787, 0.6959], ["Cl", "8f", 0.1694, 0.468, 0.4524], ["Cl", "8f", 0.2486, 0.3355, 0.253]], "relaxed_in": "r²SCAN+U (U = 1.4 eV on Ti)", "starting_structure": "a calculated one from the Materials Project"}, "values": {"sites": {"Ti1": {"Vzz_1e21_V_per_m2": 2.89, "asymmetry": 0.89, "isotope": "49Ti", "quadrupole_coupling_size_MHz": 17.2, "highest_NQR_line_MHz": 3.38}, "Ti2": {"Vzz_1e21_V_per_m2": 4.29, "asymmetry": 0.11, "isotope": "49Ti", "quadrupole_coupling_size_MHz": 25.6, "highest_NQR_line_MHz": 5.49}, "Nb1": {"Vzz_1e21_V_per_m2": 6.36, "asymmetry": 0.69, "isotope": "93Nb", "quadrupole_coupling_size_MHz": 49.2, "highest_NQR_line_MHz": 7.87}, "Nb2": {"Vzz_1e21_V_per_m2": 7.83, "asymmetry": 0.67, "isotope": "93Nb", "quadrupole_coupling_size_MHz": 60.6, "highest_NQR_line_MHz": 9.73}, "Nb3": {"Vzz_1e21_V_per_m2": -2.22, "asymmetry": 0.42, "isotope": "93Nb", "quadrupole_coupling_size_MHz": 17.2, "highest_NQR_line_MHz": 2.82}, "O1": {"Vzz_1e21_V_per_m2": -1.22, "asymmetry": 0.56, "isotope": "17O", "quadrupole_coupling_size_MHz": 0.753, "highest_NQR_line_MHz": 0.214}, "O2": {"Vzz_1e21_V_per_m2": -1.28, "asymmetry": 0.52, "isotope": "17O", "quadrupole_coupling_size_MHz": 0.792, "highest_NQR_line_MHz": 0.227}, "Cl1": {"Vzz_1e21_V_per_m2": 13.7, "asymmetry": 0.56, "Vzz_axis": "at 23° to its shortest bond (to Nb)", "isotope": "35Cl", "quadrupole_coupling_size_MHz": 27.0, "highest_NQR_line_MHz": 14.2}, "Cl2": {"Vzz_1e21_V_per_m2": 16.5, "asymmetry": 0.09, "Vzz_axis": "towards a neighbouring Nb", "isotope": "35Cl", "quadrupole_coupling_size_MHz": 32.7, "highest_NQR_line_MHz": 16.4}, "Cl3": {"Vzz_1e21_V_per_m2": -7.38, "asymmetry": 0.39, "Vzz_axis": "at 89° to its shortest bond (to Nb)", "isotope": "35Cl", "quadrupole_coupling_size_MHz": 14.6, "highest_NQR_line_MHz": 7.47}, "Cl4": {"Vzz_1e21_V_per_m2": -2.31, "asymmetry": 0.73, "Vzz_axis": "at 66° to its shortest bond (to Ti)", "isotope": "35Cl", "quadrupole_coupling_size_MHz": 4.57, "highest_NQR_line_MHz": 2.48}, "Cl5": {"Vzz_1e21_V_per_m2": -7.39, "asymmetry": 0.46, "Vzz_axis": "at 87° to its shortest bond (to Ti)", "isotope": "35Cl", "quadrupole_coupling_size_MHz": 14.6, "highest_NQR_line_MHz": 7.56}, "Cl6": {"Vzz_1e21_V_per_m2": -7.1, "asymmetry": 0.22, "Vzz_axis": "at 90° to its shortest bond (to Nb)", "isotope": "35Cl", "quadrupole_coupling_size_MHz": 14.0, "highest_NQR_line_MHz": 7.07}, "Cl7": {"Vzz_1e21_V_per_m2": -6.69, "asymmetry": 0.23, "Vzz_axis": "at 90° to its shortest bond (to Nb)", "isotope": "35Cl", "quadrupole_coupling_size_MHz": 13.2, "highest_NQR_line_MHz": 6.67}, "Cl8": {"Vzz_1e21_V_per_m2": -6.51, "asymmetry": 0.52, "Vzz_axis": "at 88° to its shortest bond (to Nb)", "isotope": "35Cl", "quadrupole_coupling_size_MHz": 12.9, "highest_NQR_line_MHz": 6.71}}}, "ground_state": {"method": "r²SCAN+U", "program": "dft", "energy_above_hull_meV_per_atom": 0, "magnetic_order": "ferromagnetic", "kind_of_order_is_decided_in_this_method": false}, "notes_on_the_results": {"notes": ["By Löwdin's projections, Cl1's p orbital along the axis of Vzz holds 1.69 electrons, and the two across it 1.91 each on average; Cl2's p orbital along the axis of Vzz holds 1.68 electrons, and the two across it 1.93 each on average; Cl5's p orbital along the axis of Vzz holds 1.91 electrons, and the two across it 1.79 each on average. These counts move charge from anions to cations, so they compare only between sites with like neighbours, and to about 0.03 electron. In our tests such counts followed large changes of a gradient, but not always those of about 10%.", "Where the asymmetry is near 1, Vzz's sign and axis say little.", "The remaining notes are on the crystal's structure and ground state.", "The magnetic order is undecided, since the lowest states are too close to rank with confidence.", "The gap depends on the order: in r²SCAN+U and on the same k-points, another state, with opposed spins and no net moment, has a gap that is 0.05 eV wider.", "The electrons with a U may settle in several states, and this is the lowest that a search found in this cell."]}, "run_times": {"this_property": ["r²SCAN+U single point with electric field gradients (52 atoms, 48 k-points, spin-polarised): 2.6 min on 16 vCPUs (AMD EPYC).", "r²SCAN+U single point (52 atoms, 48 k-points, spin-polarised): 3.3 min on 16 vCPUs (AMD EPYC).", "Together these used 94 vCPU-minutes."]}}